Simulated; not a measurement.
{"formula": "BaPd4Si4", "space_group": "I4/m", "property": "optical response and colour of a metal", "method": {"name": "r²SCAN", "program": "dft", "known_error": "In our tests on 21 metals, its reflectance near 633 nm missed the measured one by 4 percentage points in the median, but by 19 to 28 in copper, TiN and AuAl₂, and in an earlier test by 38 in VN."}, "notes": ["The spectrum is that of independent particles, without local fields or spin–orbit coupling. The free electrons' damping isn't calculated, but taken as 0.1 eV. The transitions between bands are smeared by 0.1 eV, and their lifetimes, which would smooth peaks and dips, are left out.", "A reflectance is a flat surface's at normal incidence, and the colour is that of its mirror reflection in daylight. They and ε are means over polarisations. The film is free-standing and has that mean ε, and the sunlight is AM1.5G. The sphere is far smaller than the wavelength, and a value for a range is a mean over photon energy.", "The lowest plasmon is taken as the first energy at which ε₁ rises through zero with an ε₂ under 2, or under 5 if that zero is sharp. The strongest peak of energy loss can lie far higher. Over 8 eV ε₁ often grazes zero, so the plasmon can be many eV wide, and another zero could have counted. Its energy hasn't been tested against measurement."], "caution": "The crystal's structure or ground state is in some doubt; see the notes after the results.", "values": {"unscreened_plasma_energy_of_free_electrons_eV": 1.96, "least_unscreened_plasma_energy_over_polarisations_eV": 1.64, "polarisation_of_plasmon_and_onset": "along c", "lowest_plasmon_eV": 12.23, "interband_onset_eV": null, "reflectance_percent": {"450 nm": 54, "550 nm": 51, "633 nm": 48, "650 nm": 47}, "permittivity_at_633_nm": {"ε1": 17, "ε2": 19}, "interband_ε2": {"0.5 eV": 24, "0.75 eV": 18, "1 eV": 11, "1.25 eV": 11, "1.5 eV": 12, "2 eV": 19, "3 eV": 17, "5 eV": 7.0}, "colour_CIELAB": {"L*": 76, "a*": -1, "b*": -3, "C*": 3}, "sunlight_absorbed_by_an_opaque_piece_percent": 53, "daylight_through_a_10_nm_film_percent": 19, "width_of_hyperbolic_range_eV": 0.0, "absorption_of_a_small_sphere_in_water_um2_per_um3": {"400 to 700 nm": 10, "700 to 1350 nm": 3.7}, "mean_interband_ε2_from_800_to_2500_nm": 14}, "structure": {"cell": {"a": 8.478, "c": 4.58}, "sites": [["Ba", "2a", 0, 0, 0], ["Pd", "8h", 0.1895, 0.3341, 0], ["Si", "8h", 0.1161, 0.6098, 0]], "relaxed_in": "r²SCAN", "starting_structure": "a calculated one, made by putting other elements into a structure from the Materials Project or the Crystallography Open Database and relaxing it with the learned potential PET-OMat"}, "ground_state": {"method": "r²SCAN", "program": "dft", "energy_above_hull_meV_per_atom": 0, "magnetic_order": "none"}, "notes_on_the_results": {"notes": ["The free electrons' plasma energy is 1.96 eV (1.6 across c and 2.5 along c). The plasmon is given for light polarised along c, where the crystal conducts best. That polarisation's ε₁ first rises through zero at 0.88 eV, but with an ε₂ of 17 that is too damped to count as a plasmon. The lowest zero that is sharp, or has little loss, is the plasmon at 12.23 eV.", "Up to 8 eV, the mean ε₂ of the transitions between bands has a local peak of 23 at 2.4 eV. For light polarised along c, the ε₂ of the transitions between bands is already over 1 at 0.3 eV, the lowest energy that is looked at, so no onset is given. A clear window, in which it stays under 1 just above the plasmon, is looked for only where the plasmon lies under 5 eV.", "The absorption of a small sphere of it in water has no strong, clear peak between 0.5 and 5 eV, but rises to 61 μm² per μm³ by 5 eV. The sphere's plasmon needs ε₁ near −3.5 and a small ε₂.", "From 6.41 eV to 7.21 eV, ε₁ is negative for one polarisation and positive for another, and that is the widest of several such stretches. But to count as hyperbolic it has to be larger in size than ε₂ in both, and no such range is 0.05 eV wide. Within that stretch it comes nearest at 6.80 eV, where ε is 0.42 + 5.6i across c and −1.3 + 5.4i along c.", "The remaining notes are on the crystal's structure and ground state.", "The crystal's relaxation began in space group I4 with 9 atoms in the primitive cell, and ended within 0.03 Å of the higher symmetry of space group I4/m.", "Learned potentials relaxed some other structures of this formula and put them higher, and DFT didn't calculate them, so one may still be lower."]}, "run_times": {"this_property": ["r²SCAN single point with independent-particle optics (9 atoms, 375 k-points, 124 bands, k·p interpolation between the k-points): 89 s on 4 vCPUs (AMD EPYC)."]}}